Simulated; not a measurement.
{"reaction": "W(CO)5(NCMe) → W(CO)5 + MeCN", "what": "Loss of NCMe from (acetonitrile)pentacarbonyltungsten as a neutral molecule, in the gas", "ligands": {"CO": "carbonyl", "NCMe": "acetonitrile"}, "about": "Each species is calculated as one uncharged molecule in vacuum, in its lowest form found, whatever its form in a real solid, liquid or vapour. Molecules are chosen to fill series, and some have never been made.", "series": ["Loss of NCMe from M(CO)5(NCMe) as a neutral molecule, in the gas", "Loss of L from W(CO)5L as a neutral molecule, in the gas"], "method": {"program": "The DFT code, in Gaussian basis sets, with all electrons and scalar relativity (X2C).", "structures": "Shapes, conformers and spins were searched with the learned potential OrbMol-v2. The lowest few of each spin were then relaxed in PBE0-D3(BJ), which also gave the harmonic vibrations. That used x2c-TZVPPall on C and H, and the energies' basis on other atoms.", "energies": "Single points on those structures, each with a search for lower electronic states, in x2c-TZVPPall (quadruple zeta from K on) with added diffuse functions, and with no counterpoise correction. Open shells are unrestricted, and so is a singlet where that lowers it. Each species has the spin that is lowest in ωB97M-V, which is the main method. ωB97M(2) is a double hybrid. Its second-order term can fail badly for a partly filled d shell, above all in the first row.", "CCSD(T)": "On restricted Hartree–Fock orbitals, in x2c-TZVPPall, plus MP2's change on going to x2c-QZVPPall with added diffuse functions. Hf to Hg instead have cc-pwCVTZ-PP and cc-pwCVQZ-PP, with core potentials. The valence is correlated, with any shells just under it, and the rest is frozen. It isn't extrapolated to a complete basis.", "thermal_terms": "An ideal gas at 1 bar, of rigid rotors with PBE0-D3(BJ)'s unscaled harmonic vibrations. The entropy of modes under about 100 cm⁻¹ is damped by Grimme's formula. Only one conformer counts, so entropies and free energies of floppy molecules are rough. All the methods share these terms, and the spin–orbit shift.", "charges_and_bond_orders": "Intrinsic charges and spin populations come from the DFT code's own form of intrinsic atomic orbitals, and bond orders are Wiberg–Mayer indices in similar orbitals.", "spin_orbit_coupling": "Its shift is that of self-consistent two-component PBE0, in a triple-zeta basis with spin–orbit core potentials on heavy atoms. A light degenerate radical has its first-order lowering instead, and a free F, Cl or Br atom has its hydride's shift plus that lowering (an atom's from the DFT code's built-in PBE atom)."}, "check_against_measurements": "On 25 measured binding enthalpies of neutral ligands (mostly CO on transition metals, and amines and ethers on group 13), ωB97M-V is off by a mean of 13 kJ/mol (12%), and misses the marks that were set beforehand. Its changes between like molecules are 52% off, and 23 of the 27 clear ones have the right sign. The other methods' mean errors are PBE0-D3(BJ) 14% (a miss), r²SCAN-D4 17% (a miss), ωB97M(2) 27% (a miss), CCSD(T) 9.9% on 18. CCSD(T)'s leaves out 2 cases with a free Cu atom or opposed spins, withheld by a rule made after this check showed that such values can be far off.", "check_of_the_search": "Of 139 random reactions that were searched again, with 2.5 times the effort and other random starts, 0 of 263 species and 2 of 32 saddles came out over 4 kJ/mol lower. The largest fall in a barrier was 41 kJ/mol (13%). The reaction enthalpies moved by a mean of 0.1 kJ/mol (0.04%). That leaves out 1 whose repeat hadn't ended.", "products_less_reactants": {"enthalpy_at_298_K_kJ_per_mol": {"ωB97M-V": 139.1, "PBE0-D3(BJ)": 149.0, "r²SCAN-D4": 150.1, "ωB97M(2)": 150.6, "CCSD(T)": 143.7}, "agreement": "The 5 values agree on its sign. They span 12 kJ/mol, or 8% of ωB97M-V's.", "its_parts_kJ_per_mol": {"ωB97M-V electronic energy": 146.0, "spin–orbit shift": -1.2, "PBE0-D3(BJ) zero-point energy": -4.8, "heating to 298 K": -0.9}, "PBE0-D3(BJ)_entropy_at_298_K_J_per_mol_K": 146, "ωB97M-V_Gibbs_energy_at_1_bar_kJ_per_mol": {"298 K": 96, "500 K": 63, "700 K": 32}, "D3(BJ)_dispersion's_part_of_PBE0's_value_kJ_per_mol": 12.1}, "the_broken_bond_in_PBE0-D3(BJ)": {"ligand": "NCMe", "distances_Å": {"W–N": 2.155}, "bond_order": 0.42, "relaxed_force_constant_N_per_m": 150, "ligand's_intrinsic_charge_e": 0.12, "ligand's_Bader_charge_e": -0.04, "electronic_energy_to_part_the_unrelaxed_fragments_kJ_per_mol": 160, "their_relaxation_afterwards_kJ_per_mol": {"the rest": -4, "the ligand": 0}}, "ceilings_on_the_rate": {"method": "A rough ceiling, as no path was searched: the equilibrium constant, times the rate at which the two products would rejoin if every collision of hard spheres 5 Å across did so, and at most kT/h. A barrier to rejoining, a change of spin or the need to line up makes the real rate lower, perhaps by powers of ten. It's the forward rate alone, in the high-pressure limit, so a small molecule at a reactor's pressure can be far slower, and a surface far faster. The rates aren't checked against measurements, and an error of 10 kJ/mol changes one 8-fold at 300 °C. The methods share their entropies, whose error can be tenfold too, and isn't in the spread.", "200 °C": {"log10_of_the_rate_per_s": {"ωB97M-V": 2.3, "PBE0-D3(BJ)": 1.2, "r²SCAN-D4": 1.1, "ωB97M(2)": 1.1, "CCSD(T)": 1.8}, "spread_across_methods_in_powers_of_ten": 1.3, "in_ωB97M-V": {"set_by": "the products' parting", "ΔH_kJ_per_mol": 137, "log10_of_the_prefactor_of_exp(−ΔH/RT)_per_s": 17.4}}, "300 °C": {"log10_of_the_rate_per_s": {"ωB97M-V": 5.0, "PBE0-D3(BJ)": 4.1, "r²SCAN-D4": 4.0, "ωB97M(2)": 4.0, "CCSD(T)": 4.6}, "spread_across_methods_in_powers_of_ten": 1.0, "in_ωB97M-V": {"set_by": "the products' parting", "ΔH_kJ_per_mol": 135, "log10_of_the_prefactor_of_exp(−ΔH/RT)_per_s": 17.4}}, "400 °C": {"log10_of_the_rate_per_s": {"ωB97M-V": 6.9, "PBE0-D3(BJ)": 6.2, "r²SCAN-D4": 6.1, "ωB97M(2)": 6.1, "CCSD(T)": 6.6}, "spread_across_methods_in_powers_of_ten": 0.9, "in_ωB97M-V": {"set_by": "the products' parting", "ΔH_kJ_per_mol": 134, "log10_of_the_prefactor_of_exp(−ΔH/RT)_per_s": 17.3}}}, "species": [{"species": "W(CO)5(NCMe)", "name": "(acetonitrile)pentacarbonyltungsten", "formula": "C7H3NO5W", "spin": "singlet", "spins_tried": ["singlet", "triplet", "quintet"], "starts_relaxed": {"by the learned potential": 46, "by DFT, until clearly higher": 3}, "in_PBE0-D3(BJ)": {"bonds_to_the_centre": [{"ligand": "CO", "count": 4, "distances_Å": {"W–C": 2.039}, "bond_order": 0.85, "relaxed_force_constant_N_per_m": 242, "ligand's_intrinsic_charge_e": -0.07}, {"ligand": "CO", "count": 1, "distances_Å": {"W–C": 1.986}, "bond_order": 1.02, "relaxed_force_constant_N_per_m": 315, "ligand's_intrinsic_charge_e": -0.1}, {"ligand": "NCMe", "count": 1, "distances_Å": {"W–N": 2.155}, "bond_order": 0.42, "relaxed_force_constant_N_per_m": 150, "ligand's_intrinsic_charge_e": 0.12}], "angles_degrees": {"C–W–C": [89, 90, 178], "C–W–N": [91, 180]}, "centre's_charge_e": {"intrinsic": 0.25, "Bader": 1.59}, "dipole_moment_D": 8.28, "highest_filled_level_eV": -6.14, "orbital_gap_eV": 4.55, "zero_point_energy_kJ_per_mol": 233.6, "entropy_at_298_K_J_per_mol_K": 540, "strongest_harmonic_infrared_bands_[cm⁻¹,km/mol]": [[393, 101], [609, 98], [2046, 1185], [2056, 4883], [2176, 202]], "atoms_Å": "W 0.000 0.000 0.000; C 0.849 1.396 -1.220; O 1.331 2.200 -1.871; C 1.822 -0.877 0.264; O 2.849 -1.343 0.443; C -1.809 0.919 -0.208; O -2.812 1.457 -0.292; C 0.381 1.178 1.553; O 0.601 1.858 2.451; C -0.835 -1.353 1.277; O -1.295 -2.086 2.022; C -0.909 -2.814 -3.711; C -0.633 -1.958 -2.583; N -0.413 -1.278 -1.685; H -1.221 -3.800 -3.364; H -1.707 -2.384 -4.318; H -0.015 -2.921 -4.326"}}, {"species": "W(CO)5", "name": "pentacarbonyltungsten", "formula": "C5O5W", "spin": "singlet", "spins_tried": ["singlet", "triplet", "quintet"], "starts_relaxed": {"by the learned potential": 42, "by DFT, until clearly higher": 4}, "in_PBE0-D3(BJ)": {"bonds_to_the_centre": [{"ligand": "CO", "count": 4, "distances_Å": {"W–C": 2.04}, "bond_order": 0.85, "relaxed_force_constant_N_per_m": 238, "ligand's_intrinsic_charge_e": -0.05}, {"ligand": "CO", "count": 1, "distances_Å": {"W–C": 1.928}, "bond_order": 1.28, "relaxed_force_constant_N_per_m": 385, "ligand's_intrinsic_charge_e": -0.04}], "angles_degrees": {"C–W–C": [89, 90, 178, 179]}, "centre's_charge_e": {"intrinsic": 0.23, "Bader": 1.46}, "dipole_moment_D": 2.82, "highest_filled_level_eV": -6.98, "orbital_gap_eV": 3.47, "zero_point_energy_kJ_per_mol": 109.6, "entropy_at_298_K_J_per_mol_K": 443, "strongest_harmonic_infrared_bands_[cm⁻¹,km/mol]": [[397, 120], [589, 36], [621, 58], [2041, 1027], [2072, 4832]], "atoms_Å": "W 0.000 0.000 0.000; C 0.939 -1.096 -1.442; O 1.513 -1.698 -2.220; C -0.891 1.103 1.466; O -1.339 1.726 2.309; C 1.702 0.277 0.862; O 2.717 0.443 1.375; C -0.261 -1.689 1.114; O -0.358 -2.623 1.759; C 0.305 1.697 -1.091; O 0.524 2.650 -1.675"}}, {"species": "MeCN", "name": "acetonitrile", "formula": "C2H3N", "smiles": "CC#N", "spin": "singlet"}], "run_times": ["search over shapes, conformers and spins, with the learned potential OrbMol-v2, 3 runs (6 to 17 atoms): 12 to 168 s each on 4 vCPUs (AMD EPYC).", "PBE0-D3(BJ) relaxations and vibrations, in the DFT code, 2 runs (11 to 17 atoms): 1,379 to 1,683 s each on 8 vCPUs (AMD EPYC).", "single points in four functionals, with PBE0's charges and bond orders, in the DFT code, 2 runs (11 to 17 atoms): 186 to 230 s each on 8 vCPUs (AMD EPYC).", "PBE0-D3(BJ) relaxations and vibrations, in the DFT code (6 atoms): 22 s on 4 vCPUs (AMD EPYC).", "single points in four functionals, with PBE0's charges and bond orders, in the DFT code (6 atoms): 14 s on 4 vCPUs (AMD EPYC).", "PBE0 single points without and with spin–orbit coupling, in the DFT code, 2 runs (11 to 17 atoms): 8 to 24 s each on 8 vCPUs (AMD EPYC).", "CCSD(T) in a triple-zeta basis, and MP2 in a quadruple-zeta one, in the DFT code (17 atoms): 38 s on one H200.", "CCSD(T) in a triple-zeta basis, and MP2 in a quadruple-zeta one, in the DFT code (11 atoms): 418 s on 16 vCPUs (AMD EPYC).", "PBE0 single points without and with spin–orbit coupling, in the DFT code (6 atoms): 4 s on 4 vCPUs (AMD EPYC).", "CCSD(T) in a triple-zeta basis, and MP2 in a quadruple-zeta one, in the DFT code (6 atoms): 6 s on 4 vCPUs (AMD EPYC).", "PBE0-D3(BJ) single points of the two unrelaxed fragments, in the DFT code (11 atoms): 20 s on 8 vCPUs (AMD EPYC)."]}